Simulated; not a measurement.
{"formula": "C18H22N4O6", "space_group": "P-1", "property": "spin–orbit splittings at the band edges", "method": {"name": "r²SCAN with spin–orbit coupling", "program": "dft", "known_error": "In our tests on 11 semiconductors with no atom heavier than tellurium, r²SCAN's split-off energies were typically 5% under the measured ones (in Carrier and Wei, arXiv:cond-mat/0403409), while its gaps are usually too narrow, and its spin splittings have had only one test against measurement (Sakano et al., arXiv:1205.3005)."}, "notes": ["The bands, and so the gap, were made self-consistent with spin–orbit coupling, with no atom moved.", "The crystal has an inversion, which with time reversal keeps every level twofold, so no band's spins are split.", "Coordinates of k are in the reciprocal axes of the conventional cell.", "The remaining notes are on the crystal's structure and ground state.", "In a crystal of molecules, the gap in r²SCAN+rVV10 was typically 35 to 45% narrower than by G₀W₀ in our tests."], "structure": {"cell": {"a": 4.988, "b": 5.277, "c": 16.575, "alpha": 100.09, "beta": 92.16, "gamma": 92.05}, "sites": [["C", "2i", 0.0336, 0.2426, 0.0797], ["C", "2i", 0.0769, 0.0766, 0.1423], ["C", "2i", 0.0791, 0.4853, 0.4611], ["C", "2i", 0.0949, 0.905, 0.7929], ["C", "2i", 0.117, 0.7773, 0.2606], ["C", "2i", 0.2446, 0.2476, 0.4523], ["C", "2i", 0.2804, 0.9009, 0.1391], ["C", "2i", 0.3002, 0.7489, 0.1991], ["C", "2i", 0.4343, 0.2166, 0.3833], ["H", "2i", 0.06, 0.5259, 0.5924], ["H", "2i", 0.1125, 0.0732, 0.4426], ["H", "2i", 0.1288, 0.6606, 0.3082], ["H", "2i", 0.2104, 0.6569, 0.4624], ["H", "2i", 0.2178, 0.4145, -0.0047], ["H", "2i", 0.2525, 0.7673, 0.7861], ["H", "2i", 0.2835, 0.0024, 0.6624], ["H", "2i", 0.3604, 0.2395, 0.5091], ["H", "2i", 0.432, 0.2545, 0.0532], ["H", "2i", 0.4189, 0.8801, 0.0897], ["H", "2i", 0.4545, 0.6098, 0.1991], ["O", "2i", 0.1904, 0.6667, 0.9302], ["O", "2i", 0.4073, 0.9782, 0.6139], ["O", "2i", 0.4426, 0.3508, 0.3303], ["N", "2i", 0.0752, 0.051, 0.7353], ["N", "2i", 0.2414, 0.2873, 0.0349]], "relaxed_in": "r²SCAN+rVV10", "starting_structure": "a measured one from the Crystallography Open Database"}, "values": {"r²SCAN_gap_without_the_coupling_eV": 3.22, "r²SCAN_gap_with_the_coupling_eV": 3.22, "valence_top_at": "zone-boundary point k = (0, 0, 0.5)", "conduction_bottom_at": "zone-boundary point k = (0, 0.5, 0)", "valence_spin_splitting_meV": 0, "valence_spin_splitting_coefficient_α_eV_Å": 0, "conduction_spin_splitting_meV": 0, "conduction_spin_splitting_coefficient_α_eV_Å": 0}, "ground_state": {"method": "r²SCAN+rVV10", "program": "dft", "energy_above_hull_meV_per_atom": 150, "magnetic_order": "none"}, "notes_on_the_results": {"notes": ["Without the coupling, neither edge is a threefold level that lies clear of the other bands, so no split-off energy is given.", "The remaining notes are on the crystal's structure and ground state.", "Its volume ends 7% smaller than in the measured structure from which it began. The calculation leaves out thermal and zero-point expansion."]}, "run_times": {"this_property": ["r²SCAN single point, 2 runs (50 atoms): 9 s (30 k-points) and 29 s (98 k-points) on 16 vCPUs (Intel Xeon).", "r²SCAN single point with band energies, 3 runs (50 atoms, 30 k-points): from 10 s (bands at 96 k-points) to 26 s (bands at 45 k-points) on 16 vCPUs, summing to 51 s.", "r²SCAN+SOC single point with band energies (50 atoms, 30 k-points, with a search for the band edges over many further k-points): 25 s on 16 vCPUs (Intel Xeon).", "Together these used 30 vCPU-minutes."]}}